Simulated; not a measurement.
{"formula": "C4H10Cl4MoO2", "space_group": "Cc", "property": "relaxed structure and formation energy", "method": {"name": "r²SCAN+rVV10", "program": "dft", "known_error": "On molecular and organic crystals with hydrogen in our tests, none with a Hubbard U, it put 14 formation energies 0.1 eV per atom below their measured enthalpies, and made volumes 5% too small, on average. Its competing phases and elements may have used any of our builds. Put on one zero, their energies agreed within 0.13 meV per atom in nine of ten, but about one magnetic run in fifty ended in another state."}, "notes": ["The hull is built from a list of measured and predicted phases of these elements, in the same method. Most of those were relaxed by a learned potential and then loosely by DFT, which in a few left the potential's cell as it was.", "In our tests the cohesive energies of 22 transition metals missed by 0.4 eV per atom on average, and a compound carries its elements' errors in proportion.", "The formation energy leaves out zero-point energy, which matters with so much hydrogen.", "The cohesive energy is relative to free atoms, and not to free molecules.", "An organic compound can lie far above the hull and still keep, since its bonds change only over high barriers.", "The groups are judged by their atoms' distances, and leave out bonds to metals.", "A label such as H1 counts that element's sites, in the structure's order.", "The formation energy is relative to bcc Mo, H₂ molecules, graphite, O₂ molecules and Cl₂ molecules.", "Our list of phases has no other structure of this formula, so none was compared.", "Without a U, the gap in r²SCAN+rVV10 of a compound with moments on an open d shell can be several times too narrow.", "r²SCAN+rVV10 can choose the wrong magnetic order, or give one to a crystal that really has none."], "caution": "Some of these results are doubtful; see the notes after them.", "structure": {"cell": {"a": 8.065, "b": 11.205, "c": 11.474, "beta": 89.53}, "sites": [["Mo", "4a", 0.0022, 0.2289, 0.002], ["H", "4a", 0.0103, 0.3126, 0.4976], ["H", "4a", 0.0831, 0.1154, 0.3995], ["H", "4a", 0.1088, 0.2078, 0.5918], ["H", "4a", 0.1075, 0.467, 0.623], ["H", "4a", 0.177, 0.2411, 0.3292], ["H", "4a", 0.2119, 0.3591, 0.713], ["H", "4a", 0.2841, 0.0174, 0.8444], ["H", "4a", 0.3246, 0.48, 0.6479], ["H", "4a", 0.3897, 0.0941, 0.2604], ["H", "4a", 0.4984, 0.0147, 0.3717], ["C", "4a", 0.1243, 0.2629, 0.5137], ["C", "4a", 0.1707, 0.1889, 0.4096], ["C", "4a", 0.2223, 0.4181, 0.6376], ["C", "4a", 0.3796, 0.0513, 0.3455], ["O", "4a", 0.257, 0.3476, 0.5346], ["O", "4a", 0.3331, 0.1392, 0.4316], ["Cl", "4a", 0.1508, 0.0725, 0.081], ["Cl", "4a", 0.238, 0.3389, 0.959], ["Cl", "4a", 0.4485, 0.1752, 0.6797], ["Cl", "4a", 0.4791, 0.3584, 0.3172]], "relaxed_in": "r²SCAN+rVV10", "before_relaxation": {"source": "a measured one from the Crystallography Open Database", "space_group": "Cc", "cell": {"a": 8.069, "b": 11.306, "c": 11.7, "beta": 90.52}, "sites": [["Mo", "4a", 0, 0.2344, 0], ["H", "4a", 0.0184, 0.296, 0.5089], ["H", "4a", 0.0844, 0.1178, 0.4051], ["H", "4a", 0.117, 0.2023, 0.5872], ["H", "4a", 0.1231, 0.4518, 0.6293], ["H", "4a", 0.1618, 0.2334, 0.3459], ["H", "4a", 0.2318, 0.362, 0.7047], ["H", "4a", 0.2864, 0.0114, 0.8413], ["H", "4a", 0.3186, 0.472, 0.6433], ["H", "4a", 0.3795, 0.0896, 0.2707], ["H", "4a", 0.4794, 0.0131, 0.3635], ["C", "4a", 0.1255, 0.2545, 0.5196], ["C", "4a", 0.1655, 0.1828, 0.415], ["C", "4a", 0.2309, 0.4123, 0.6365], ["C", "4a", 0.3724, 0.0498, 0.3449], ["O", "4a", 0.2593, 0.3403, 0.5361], ["O", "4a", 0.331, 0.1353, 0.4322], ["Cl", "4a", 0.1496, 0.0799, 0.0777], ["Cl", "4a", 0.2324, 0.3422, 0.9533], ["Cl", "4a", 0.4639, 0.1693, 0.6743], ["Cl", "4a", 0.4733, 0.3551, 0.3212]]}}, "values": {"formation_energy_eV_per_atom": -0.558, "energy_above_hull_meV_per_atom": 146, "cohesive_energy_eV_per_atom": 3.95, "band_gap_eV": 0.48, "gap_is_direct": false, "least_direct_gap_eV": 0.49, "density_g_per_cm3": 2.1, "volume_Å3_per_atom": 12.34, "magnetic_order": "ferromagnetic", "kind_of_order_is_decided_in_this_method": false, "net_moment_μB_per_formula_unit": 2.0, "covalent_groups_of_non_metals_per_formula_unit": {"C4H10O2": 1}, "dimensions_of_bonding": 0, "is_polar": true, "nearest_neighbours_Å": {"H–C": 1.09, "C–O": 1.44, "Mo–O": 2.17, "Mo–Cl": 2.31}, "neighbours": {"Mo": "2 O at 2.17 and 2.19 Å and 4 Cl (1 at 2.31, 1 at 2.32 and 2 at 2.34 Å) [MoO₂Cl₄ octahedron, angles 76 to 96°]", "H1, H2, H3, H4, H5, H6, H7, H8, H9 and H10": "1 C at 1.09 Å", "C1 and C2": "2 H at 1.09 Å (110° apart), 1 O at 1.45 Å and 1 C at 1.50 Å (O–C–C 107 to 108°)", "C3 and C4": "3 H at 1.09 Å and 1 O at 1.44 to 1.45 Å", "O1 and O2": "2 C at 1.44 to 1.45 Å (111 to 112° apart) and 1 Mo at 2.17 to 2.19 Å", "Cl1, Cl2, Cl3 and Cl4": "1 Mo at 2.31 to 2.34 Å"}, "lowest_mixture_of_other_formulas": [{"formula": "CH4", "space_group": "I-43m", "share_of_atoms": 0.298, "formation_energy_eV_per_atom": -0.258, "structure_is_from": "the Materials Project"}, {"formula": "(H3O)Cl·2H2O", "space_group": "Cc", "share_of_atoms": 0.262, "formation_energy_eV_per_atom": -1.036, "structure_is_from": "the Materials Project"}, {"formula": "MoCl3", "space_group": "C2/m", "share_of_atoms": 0.191, "formation_energy_eV_per_atom": -1.265, "structure_is_from": "the Materials Project"}, {"formula": "C", "share_of_atoms": 0.131}, {"formula": "(H3O)Cl", "space_group": "R3m", "share_of_atoms": 0.119, "formation_energy_eV_per_atom": -0.969, "structure_is_from": "the Materials Project"}], "energy_above_that_mixture_meV_per_atom": 146}, "measured": ["Measured at 100 K: a = 8.069 Å, b = 11.306 Å, c = 11.700 Å and β = 90.52° (Shaw et al., Dalton Transactions, 2022; COD 7710169). The relaxed volume is 2.9% smaller. In the measured cell, the relaxed fractional coordinates put every atom but H within 0.16 Å of its measured place, and every H within 0.25 Å. A measured place of H is often rough, above all where it was found with X-rays, which hardly see H and put it too near the atom that it is bonded to.", "Measured: volume 12.71 Å³/atom (100 K, diffraction)."], "notes_on_the_results": {"notes": ["DFT reaches this structure both by itself and after a learned potential has taken the relaxation's first steps. No distortion of lower symmetry was looked for, except any that an order of spins or orbitals brings, so the crystal may be unstable against one.", "The lowest orders that were compared lie within 1 meV per magnetic atom of each other, so in this method the crystal would order only below about 10 K, if at all, unless other pairs of spins couple more strongly.", "The strongest bonds, judged by their lengths, form separate MoH₁₀C₄O₂Cl₄ groups, and the shortest contact between those is H–H at 2.45 Å. Between atoms other than H it is C–Cl at 3.22 Å.", "The relaxed crystal is itself among the listed phases, and the Materials Project or the COD lists a sample in its space group.", "The magnetic order is undecided, since the lowest states are too close to rank with confidence.", "The band gap is indirect, from the zone-boundary point k = (0.5, 0.5, 0.5) to Γ. Both edges of the gap belong to the majority spin. The least direct gap within one spin lies at a point near k = (0.4, 0, −0.17). Here k is in the reciprocal axes of the conventional cell."]}, "run_times": {"relaxation_and_ground_state": ["The learned potential PET-MAD, first guess at the structure, which DFT may not use (42 atoms): 20 s on 4 vCPUs (Intel Xeon).", "r²SCAN+rVV10 single point, 16 runs: from 5 s (42 atoms, 24 k-points, light settings) to 2.2 min (42 atoms, 128 k-points, spin-polarised) on 16 vCPUs, summing to 10 min.", "r²SCAN+rVV10 relaxation, 5 runs (spin-polarised): from 41 s (42 atoms, 18 k-points, 7 steps) to 5.1 min (84 atoms, 54 k-points, 2 steps) on 16 vCPUs, summing to 11 min.", "r²SCAN+rVV10 single point with band energies, 2 runs (42 atoms, 108 k-points, spin-polarised): 66 s (bands at 38 k-points) and 92 s (bands at 89 k-points) on 16 vCPUs (Intel Xeon).", "Together these used 6.4 vCPU-hours."]}}